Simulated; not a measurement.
{"series": "Responses to fields and strains: AlN with 12 Mg on cation sites and 12 Hf on cation sites, in a cell of 48 formula units, stress-free", "what_changes": "the dopants' arrangement", "about": "These values are gathered from the members' own records, and the series may have further members that aren't given here. A pair of members is compared in the methods that have both. The methods disagree on it if two put it in opposite orders, each by more than any stated margin, and it's otherwise too close to tell if one is within that margin. Signs are counted likewise. A percentage is null where the mean size is within the margin. Agreement between methods doesn't show that they're right.", "quantities": [{"quantity": "the wurtzite phase's static permittivity along c", "methods_and_checks": ["DFT, for one domain at 0 K, from structures that the learned potential PET-MAD proposed. Each functional has its own relaxations. Against measurements, the static permittivity of stress-free cells in r²SCAN+rVV10 had errors of −35 to +15% (9 values) in AlN and its alloys."], "members": [{"member": "in quasi-random arrangement 1", "r²SCAN+rVV10": 14.56, "r²SCAN": 14.28, "PBEsol": 16.06, "LDA": 16.26, "HSE06": 14.77}, {"member": "in quasi-random arrangement 2", "r²SCAN+rVV10": 15.61, "r²SCAN": 15.37, "PBEsol": 17.3, "LDA": 17.25, "HSE06": 15.92}, {"member": "in quasi-random arrangement 3", "r²SCAN+rVV10": 13.6, "r²SCAN": 13.53, "PBEsol": 14.82, "LDA": 14.66, "HSE06": 13.7}, {"member": "in quasi-random arrangement 4", "r²SCAN+rVV10": 13.09, "r²SCAN": 12.99, "PBEsol": 14.19, "LDA": 14.03, "HSE06": 13.1}, {"member": "filling adjacent basal planes in turn", "r²SCAN+rVV10": 10.38, "r²SCAN": 10.4, "PBEsol": 11.17, "LDA": 10.94, "HSE06": 10.33}, {"member": "confined to every second basal plane", "r²SCAN+rVV10": 11.69, "r²SCAN": 11.67, "PBEsol": 12.69, "LDA": 12.5, "HSE06": 11.73}, {"member": "filling whole columns along c", "r²SCAN+rVV10": 16.22, "r²SCAN": 16.38, "PBEsol": 17.69, "LDA": 17.18, "HSE06": 16.49}], "agreement": {"margin": 0.05, "all methods": {"on_each_member's_sign": {"agree": 7, "disagree": 0}, "on_each_pair's_order": {"agree": 20, "disagree": 1}}, "r²SCAN against r²SCAN+rVV10": {"on_each_member's_sign": {"agree": 7, "disagree": 0}, "on_each_pair's_order": {"agree": 21, "disagree": 0}, "mean_difference": -0.0757, "mean_absolute_difference_as_percent_of_the_mean_size": 0.9, "mean_absolute_difference_in_changes_between_members_as_percent_of_their_mean_size": 7.2}, "PBEsol against r²SCAN+rVV10": {"on_each_member's_sign": {"agree": 7, "disagree": 0}, "on_each_pair's_order": {"agree": 21, "disagree": 0}, "mean_difference": 1.25, "mean_absolute_difference_as_percent_of_the_mean_size": 9.2, "mean_absolute_difference_in_changes_between_members_as_percent_of_their_mean_size": 15.2}, "LDA against r²SCAN+rVV10": {"on_each_member's_sign": {"agree": 7, "disagree": 0}, "on_each_pair's_order": {"agree": 20, "disagree": 1}, "mean_difference": 1.1, "mean_absolute_difference_as_percent_of_the_mean_size": 8.1, "mean_absolute_difference_in_changes_between_members_as_percent_of_their_mean_size": 19.4}, "HSE06 against r²SCAN+rVV10": {"on_each_member's_sign": {"agree": 7, "disagree": 0}, "on_each_pair's_order": {"agree": 21, "disagree": 0}, "mean_difference": 0.127, "mean_absolute_difference_as_percent_of_the_mean_size": 1.0, "mean_absolute_difference_in_changes_between_members_as_percent_of_their_mean_size": 6.6}}}, {"quantity": "the wurtzite phase's e33, in C/m²", "methods_and_checks": ["DFT, for one domain at 0 K, from structures that the learned potential PET-MAD proposed. Each functional has its own relaxations. Against measurements, the constants e of stress-free cells in r²SCAN+rVV10 had errors of −13 to +24% (14 values) in AlN and its alloys."], "members": [{"member": "in quasi-random arrangement 1", "r²SCAN+rVV10": 3.27, "r²SCAN": 3.12, "PBEsol": 3.51, "LDA": 3.73, "HSE06": 3.31}, {"member": "in quasi-random arrangement 2", "r²SCAN+rVV10": 3.44, "r²SCAN": 3.32, "PBEsol": 3.64, "LDA": 3.79, "HSE06": 3.45}, {"member": "in quasi-random arrangement 3", "r²SCAN+rVV10": 2.77, "r²SCAN": 2.65, "PBEsol": 2.94, "LDA": 3.1, "HSE06": 2.77}, {"member": "in quasi-random arrangement 4", "r²SCAN+rVV10": 2.78, "r²SCAN": 2.67, "PBEsol": 2.93, "LDA": 3.07, "HSE06": 2.79}, {"member": "filling adjacent basal planes in turn", "r²SCAN+rVV10": 1.5, "r²SCAN": 1.43, "PBEsol": 1.55, "LDA": 1.62, "HSE06": 1.51}, {"member": "confined to every second basal plane", "r²SCAN+rVV10": 2.08, "r²SCAN": 1.96, "PBEsol": 2.18, "LDA": 2.32, "HSE06": 2.11}, {"member": "filling whole columns along c", "r²SCAN+rVV10": 3.01, "r²SCAN": 2.96, "PBEsol": 3.16, "LDA": 3.25, "HSE06": 2.96}], "agreement": {"margin": 0.015, "all methods": {"on_each_member's_sign": {"agree": 7, "disagree": 0}, "on_each_pair's_order": {"agree": 20, "disagree": 1}}, "r²SCAN against r²SCAN+rVV10": {"on_each_member's_sign": {"agree": 7, "disagree": 0}, "on_each_pair's_order": {"agree": 20, "disagree": 0, "too_close_to_tell": 1}, "mean_difference": -0.106, "mean_absolute_difference_as_percent_of_the_mean_size": 3.9, "mean_absolute_difference_in_changes_between_members_as_percent_of_their_mean_size": 4.9}, "PBEsol against r²SCAN+rVV10": {"on_each_member's_sign": {"agree": 7, "disagree": 0}, "on_each_pair's_order": {"agree": 20, "disagree": 0, "too_close_to_tell": 1}, "mean_difference": 0.151, "mean_absolute_difference_as_percent_of_the_mean_size": 5.6, "mean_absolute_difference_in_changes_between_members_as_percent_of_their_mean_size": 9.4}, "LDA against r²SCAN+rVV10": {"on_each_member's_sign": {"agree": 7, "disagree": 0}, "on_each_pair's_order": {"agree": 20, "disagree": 0, "too_close_to_tell": 1}, "mean_difference": 0.29, "mean_absolute_difference_as_percent_of_the_mean_size": 10.8, "mean_absolute_difference_in_changes_between_members_as_percent_of_their_mean_size": 15.8}, "HSE06 against r²SCAN+rVV10": {"on_each_member's_sign": {"agree": 7, "disagree": 0}, "on_each_pair's_order": {"agree": 20, "disagree": 0, "too_close_to_tell": 1}, "mean_difference": 0.00714, "mean_absolute_difference_as_percent_of_the_mean_size": 0.8, "mean_absolute_difference_in_changes_between_members_as_percent_of_their_mean_size": 3.9}}}, {"quantity": "the wurtzite phase's d33 with its plane clamped, in pm/V", "methods_and_checks": ["DFT, for one domain at 0 K, from structures that the learned potential PET-MAD proposed. Each functional has its own relaxations. Against measurements, the constants d of stress-free cells in r²SCAN+rVV10 had errors of −22 to +28% (9 values) in AlN and its alloys."], "members": [{"member": "in quasi-random arrangement 1", "note": "Its own record lists a doubt. The wurtzite phase's softest strain has a modulus of 62 GPa in r²SCAN+rVV10, 67 GPa in r²SCAN, 43 GPa in PBEsol, 40 GPa in LDA and 60 GPa in HSE06, so the constants d that involve it are uncertain.", "r²SCAN+rVV10": 20.92, "r²SCAN": 19.47, "PBEsol": 26.19, "LDA": 26.9, "HSE06": 21.56}, {"member": "in quasi-random arrangement 2", "r²SCAN+rVV10": 22.14, "r²SCAN": 21.2, "PBEsol": 27.0, "LDA": 27.12, "HSE06": 22.54}, {"member": "in quasi-random arrangement 3", "r²SCAN+rVV10": 15.35, "r²SCAN": 14.44, "PBEsol": 18.59, "LDA": 19.19, "HSE06": 15.6}, {"member": "in quasi-random arrangement 4", "r²SCAN+rVV10": 15.86, "r²SCAN": 14.87, "PBEsol": 19.03, "LDA": 19.62, "HSE06": 16.15}, {"member": "filling adjacent basal planes in turn", "r²SCAN+rVV10": 6.2, "r²SCAN": 5.86, "PBEsol": 6.95, "LDA": 6.99, "HSE06": 6.34}, {"member": "confined to every second basal plane", "r²SCAN+rVV10": 10.55, "r²SCAN": 9.77, "PBEsol": 12.2, "LDA": 12.71, "HSE06": 11.09}, {"member": "filling whole columns along c", "r²SCAN+rVV10": 15.03, "r²SCAN": 14.71, "PBEsol": 17.88, "LDA": 17.75, "HSE06": 14.86}], "agreement": {"margin": 0.05, "all methods": {"on_each_member's_sign": {"agree": 7, "disagree": 0}, "on_each_pair's_order": {"agree": 20, "disagree": 1}}, "r²SCAN against r²SCAN+rVV10": {"on_each_member's_sign": {"agree": 7, "disagree": 0}, "on_each_pair's_order": {"agree": 20, "disagree": 1}, "mean_difference": -0.819, "mean_absolute_difference_as_percent_of_the_mean_size": 5.4, "mean_absolute_difference_in_changes_between_members_as_percent_of_their_mean_size": 7.0}, "PBEsol against r²SCAN+rVV10": {"on_each_member's_sign": {"agree": 7, "disagree": 0}, "on_each_pair's_order": {"agree": 21, "disagree": 0}, "mean_difference": 3.11, "mean_absolute_difference_as_percent_of_the_mean_size": 20.5, "mean_absolute_difference_in_changes_between_members_as_percent_of_their_mean_size": 29.4}, "LDA against r²SCAN+rVV10": {"on_each_member's_sign": {"agree": 7, "disagree": 0}, "on_each_pair's_order": {"agree": 21, "disagree": 0}, "mean_difference": 3.46, "mean_absolute_difference_as_percent_of_the_mean_size": 22.8, "mean_absolute_difference_in_changes_between_members_as_percent_of_their_mean_size": 32.2}, "HSE06 against r²SCAN+rVV10": {"on_each_member's_sign": {"agree": 7, "disagree": 0}, "on_each_pair's_order": {"agree": 21, "disagree": 0}, "mean_difference": 0.299, "mean_absolute_difference_as_percent_of_the_mean_size": 2.3, "mean_absolute_difference_in_changes_between_members_as_percent_of_their_mean_size": 4.9}}}, {"quantity": "the wurtzite phase's thickness coupling kt², in %", "methods_and_checks": ["DFT, for one domain at 0 K, from structures that the learned potential PET-MAD proposed. Each functional has its own relaxations. Against measurements, the coupling of stress-free cells in r²SCAN+rVV10 had errors of −4 to +94% (7 values) in AlN and its alloys."], "members": [{"member": "in quasi-random arrangement 1", "r²SCAN+rVV10": 34.7, "r²SCAN": 32.5, "PBEsol": 39.3, "LDA": 41.0, "HSE06": 35.3}, {"member": "in quasi-random arrangement 2", "r²SCAN+rVV10": 35.5, "r²SCAN": 34.1, "PBEsol": 39.1, "LDA": 40.2, "HSE06": 35.6}, {"member": "in quasi-random arrangement 3", "r²SCAN+rVV10": 26.1, "r²SCAN": 24.2, "PBEsol": 29.4, "LDA": 31.4, "HSE06": 26.3}, {"member": "in quasi-random arrangement 4", "r²SCAN+rVV10": 27.6, "r²SCAN": 25.6, "PBEsol": 30.7, "LDA": 32.7, "HSE06": 28.0}, {"member": "filling adjacent basal planes in turn", "r²SCAN+rVV10": 9.2, "r²SCAN": 8.3, "PBEsol": 9.8, "LDA": 10.5, "HSE06": 9.5}, {"member": "confined to every second basal plane", "r²SCAN+rVV10": 17.5, "r²SCAN": 15.7, "PBEsol": 19.1, "LDA": 21.0, "HSE06": 18.4}, {"member": "filling whole columns along c", "r²SCAN+rVV10": 24.0, "r²SCAN": 23.1, "PBEsol": 26.5, "LDA": 27.5, "HSE06": 23.2}], "agreement": {"margin": 0.15, "all methods": {"on_each_member's_sign": {"agree": 7, "disagree": 0}, "on_each_pair's_order": {"agree": 20, "disagree": 1}}, "r²SCAN against r²SCAN+rVV10": {"on_each_member's_sign": {"agree": 7, "disagree": 0}, "on_each_pair's_order": {"agree": 21, "disagree": 0}, "mean_difference": -1.59, "mean_absolute_difference_as_percent_of_the_mean_size": 6.4, "mean_absolute_difference_in_changes_between_members_as_percent_of_their_mean_size": 5.6}, "PBEsol against r²SCAN+rVV10": {"on_each_member's_sign": {"agree": 7, "disagree": 0}, "on_each_pair's_order": {"agree": 20, "disagree": 1}, "mean_difference": 2.76, "mean_absolute_difference_as_percent_of_the_mean_size": 11.1, "mean_absolute_difference_in_changes_between_members_as_percent_of_their_mean_size": 14.4}, "LDA against r²SCAN+rVV10": {"on_each_member's_sign": {"agree": 7, "disagree": 0}, "on_each_pair's_order": {"agree": 20, "disagree": 1}, "mean_difference": 4.24, "mean_absolute_difference_as_percent_of_the_mean_size": 17.0, "mean_absolute_difference_in_changes_between_members_as_percent_of_their_mean_size": 17.3}, "HSE06 against r²SCAN+rVV10": {"on_each_member's_sign": {"agree": 7, "disagree": 0}, "on_each_pair's_order": {"agree": 21, "disagree": 0}, "mean_difference": 0.243, "mean_absolute_difference_as_percent_of_the_mean_size": 1.9, "mean_absolute_difference_in_changes_between_members_as_percent_of_their_mean_size": 5.4}}}, {"quantity": "the wurtzite phase's C33, in GPa", "methods_and_checks": ["DFT, for one domain at 0 K, from structures that the learned potential PET-MAD proposed. Each functional has its own relaxations. Against measurements, the stiffness of stress-free cells in r²SCAN+rVV10 had errors of −16 to +14% (19 values) in AlN and its alloys."], "members": [{"member": "in quasi-random arrangement 1", "r²SCAN+rVV10": 157.0, "r²SCAN": 160.0, "PBEsol": 134.0, "LDA": 138.0, "HSE06": 153.0}, {"member": "in quasi-random arrangement 2", "r²SCAN+rVV10": 155.0, "r²SCAN": 157.0, "PBEsol": 135.0, "LDA": 140.0, "HSE06": 153.0}, {"member": "in quasi-random arrangement 3", "r²SCAN+rVV10": 180.0, "r²SCAN": 184.0, "PBEsol": 158.0, "LDA": 162.0, "HSE06": 178.0}, {"member": "in quasi-random arrangement 4", "r²SCAN+rVV10": 176.0, "r²SCAN": 179.0, "PBEsol": 154.0, "LDA": 157.0, "HSE06": 173.0}, {"member": "filling adjacent basal planes in turn", "r²SCAN+rVV10": 242.0, "r²SCAN": 244.0, "PBEsol": 223.0, "LDA": 232.0, "HSE06": 238.0}, {"member": "confined to every second basal plane", "r²SCAN+rVV10": 198.0, "r²SCAN": 201.0, "PBEsol": 178.0, "LDA": 182.0, "HSE06": 191.0}, {"member": "filling whole columns along c", "r²SCAN+rVV10": 200.0, "r²SCAN": 202.0, "PBEsol": 177.0, "LDA": 183.0, "HSE06": 199.0}], "agreement": {"margin": 1.5, "all methods": {"on_each_member's_sign": {"agree": 7, "disagree": 0}, "on_each_pair's_order": {"agree": 19, "disagree": 1, "too_close_to_tell": 1}}, "r²SCAN against r²SCAN+rVV10": {"on_each_member's_sign": {"agree": 7, "disagree": 0}, "on_each_pair's_order": {"agree": 20, "disagree": 0, "too_close_to_tell": 1}, "mean_difference": 2.71, "mean_absolute_difference_as_percent_of_the_mean_size": 1.5, "mean_absolute_difference_in_changes_between_members_as_percent_of_their_mean_size": 2.4}, "PBEsol against r²SCAN+rVV10": {"on_each_member's_sign": {"agree": 7, "disagree": 0}, "on_each_pair's_order": {"agree": 19, "disagree": 0, "too_close_to_tell": 2}, "mean_difference": -21.3, "mean_absolute_difference_as_percent_of_the_mean_size": 11.4, "mean_absolute_difference_in_changes_between_members_as_percent_of_their_mean_size": 5.4}, "LDA against r²SCAN+rVV10": {"on_each_member's_sign": {"agree": 7, "disagree": 0}, "on_each_pair's_order": {"agree": 19, "disagree": 1, "too_close_to_tell": 1}, "mean_difference": -16.3, "mean_absolute_difference_as_percent_of_the_mean_size": 8.7, "mean_absolute_difference_in_changes_between_members_as_percent_of_their_mean_size": 10.0}, "HSE06 against r²SCAN+rVV10": {"on_each_member's_sign": {"agree": 7, "disagree": 0}, "on_each_pair's_order": {"agree": 20, "disagree": 0, "too_close_to_tell": 1}, "mean_difference": -3.29, "mean_absolute_difference_as_percent_of_the_mean_size": 1.8, "mean_absolute_difference_in_changes_between_members_as_percent_of_their_mean_size": 6.5}}}]}